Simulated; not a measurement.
{"formula": "Sc6PTe3S2", "space_group": "C2/m", "property": "electric field gradients and quadrupole couplings", "method": {"name": "r²SCAN", "program": "dft", "known_error": "In our tests on 74 crystals, 83 quadrupole couplings of various elements lay typically 10% from the measured ones, and within 25% four times in five, though small ones can be far off."}, "notes": ["The gradients are for atoms at rest. Vzz is the tensor's principal value of largest size. A coupling is the size of eQVzz/h, for the isotope's tabulated quadrupole moment Q (Stone, IAEA, INDC(NDS)-0833, 2021). A site's number counts its element's sites in the structure's order.", "Spin–orbit coupling is left out, which can move the gradients at and beside Te. In our tests it moved some heavy elements' by next to nothing, and Bi's in Bi₂Se₃ by over half."], "caution": "Some of these results are doubtful; see the notes after them.", "values": {"sites": {"Sc1": {"Vzz_1e21_V_per_m2": -1.61, "asymmetry": 0.14, "Vzz_axis": "towards a neighbouring P", "isotope": "45Sc", "quadrupole_coupling_size_MHz": 8.56, "highest_NQR_line_MHz": 1.83}, "Sc2": {"Vzz_1e21_V_per_m2": -1.65, "asymmetry": 0.12, "Vzz_axis": "towards a neighbouring P", "isotope": "45Sc", "quadrupole_coupling_size_MHz": 8.76, "highest_NQR_line_MHz": 1.87}, "P": {"Vzz_1e21_V_per_m2": -0.17, "asymmetry": 0.07}, "Te1": {"Vzz_1e21_V_per_m2": 7.63, "asymmetry": 0.11}, "Te2": {"Vzz_1e21_V_per_m2": 7.49, "asymmetry": 0.06}, "S": {"Vzz_1e21_V_per_m2": -1.05, "asymmetry": 0.04, "isotope": "33S", "quadrupole_coupling_size_MHz": 1.77, "highest_NQR_line_MHz": 0.885}}}, "structure": {"cell": {"a": 6.727, "b": 11.638, "c": 6.969, "beta": 108.75}, "sites": [["Sc", "4i", 0.26, 0, 0.7981], ["Sc", "8j", 0.2307, 0.1639, 0.2011], ["P", "2a", 0, 0, 0], ["Te", "2d", 0, 0.5, 0.5], ["Te", "4h", 0, 0.168, 0.5], ["S", "4g", 0, 0.3336, 0]], "relaxed_in": "r²SCAN", "starting_structure": "a calculated one from the Alexandria database"}, "ground_state": {"method": "r²SCAN", "program": "dft", "energy_above_hull_meV_per_atom": 38, "magnetic_order": "none"}, "notes_on_the_results": {"notes": ["At P, Te1, Te2 and S, a coarser mesh of k-points may change the gradient by up to a quarter, or by 0.04 × 10²¹ V/m² where it is small."]}, "run_times": {"this_property": ["r²SCAN single point with electric field gradients, 2 runs (12 atoms): 14 s (360 k-points) and 21 s (768 k-points) on 16 vCPUs (AMD EPYC)."]}}